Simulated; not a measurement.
{"formula": "SmOF", "space_group": "Pnma", "property": "elastic stiffness", "method": {"name": "r²SCAN, from the stresses under strains of about 1% with the atoms relaxed, at 0 K", "program": "our DFT code", "known_error": "In our tests of r²SCAN on semiconductors and insulators without moments, the bulk modulus was typically 6% from the measured one (167 crystals), and the shear modulus 4%, mostly too high (57)."}, "notes": ["The constants are the independent ones, in Voigt's notation, with x along a and y in the plane of a and b.", "The first three moduli are a polycrystal's, as Hill's means of Reuss's and Voigt's bounds, and they give the sound speeds and the Debye temperature. The hydrostatic bulk modulus is a single crystal's, in the limit of zero pressure. The minimum conductivity is Cahill's estimate of what vibrations alone would carry in the same solid fully disordered, at high temperature, and isn't the crystal's.", "An elastically stable crystal can still have unstable vibrations.", "With 4f held in the core, any softening from those electrons' order or their response to a strain is left out. In our tests on 19 such crystals of trivalent lanthanides, eight of them elements, the bulk modulus was typically 4% from the measured one.", "The remaining notes are on the crystal's structure and ground state.", "Sm is calculated as trivalent, with its 4f electrons held in the core, so their moment and levels are left out. Its PAW file is pslibrary's, regenerated with an added f projector that was set by agreement with VASP.", "Sm's empty 4f level may really lie below the conduction band, and narrow the gap.", "The gap in r²SCAN is usually too narrow, unless a real 4f level lies inside it."], "values": {"bulk_modulus_GPa": 137, "shear_modulus_GPa": 50.0, "young_modulus_GPa": 134, "poisson_ratio": 0.34, "elastically_stable": true, "elastic_constants_GPa": {"C11": 174, "C12": 81.1, "C13": 114, "C22": 211, "C23": 121, "C33": 250, "C44": 39.5, "C55": 55.6, "C66": 52.5}, "density_g_per_cm3": 7.76, "hydrostatic_bulk_modulus_GPa": 133, "bulk_modulus_bounds_GPa": [133, 141], "shear_modulus_bounds_GPa": [49.3, 50.8], "universal_anisotropy_index": 0.21, "bulk_over_shear_modulus": 2.74, "young_moduli_along_x_y_z_GPa": [118, 147, 148], "linear_compressibilities_along_x_y_z_per_TPa": [3.87, 2.73, 0.91], "longitudinal_sound_speed_km_per_s": 5.12, "transverse_sound_speed_km_per_s": 2.54, "mean_sound_speed_km_per_s": 2.85, "debye_temperature_K": 359, "minimum_lattice_thermal_conductivity_W_per_m_K": 1.0}, "measured": ["Measured on SmOF (phase not stated): density 7.17 g/cm³."], "structure": {"cell": {"a": 6.166, "b": 3.758, "c": 6.846}, "sites": [["Sm", "4c", 0.2232, 0.25, 0.0999], ["O", "4c", 0.35, 0.25, 0.419], ["F", "4c", 0.4783, 0.25, 0.8376]], "relaxed_in": "r²SCAN", "starting_structure": "a calculated one from the Open Quantum Materials Database"}, "ground_state": {"method": "r²SCAN", "program": "our DFT code", "energy_above_hull_meV_per_atom": 35, "magnetic_order_without_4f_moments": "none"}, "notes_on_the_results": {"notes": ["The remaining notes are on the crystal's structure and ground state.", "The crystal lies 35 meV per atom above another structure of this formula, one from the Materials Project in space group R-3m."]}, "run_times": {"this_property": ["Our DFT code, r²SCAN relaxation in a fixed cell for the elastic constants, 7 runs (12 atoms, 128 k-points): from 7 s to 14 s (both of those: 5 steps) on 16 vCPUs, summing to 75 s."]}}